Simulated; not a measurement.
{"formula": "CsPdSe", "space_group": "C2/m", "property": "relaxed structure and formation energy", "method": {"name": "r²SCAN+rVV10", "program": "dft"}, "notes": ["A learned potential took the relaxation's first steps, and DFT finished it. No distortion of lower symmetry was looked for, except any that an order of spins or orbitals brings, so the crystal may be unstable against one.", "The hull is built from a list of measured and predicted phases of these elements, in the same method. Most of those were relaxed by a learned potential and then loosely by DFT, which in a few left the potential's cell as it was.", "In our tests the cohesive energies of 22 transition metals missed by 0.4 eV per atom on average, and a compound carries its elements' errors in proportion.", "The states at the Fermi level are averaged over about 0.1 eV.", "The formation energy is relative to bcc Cs, fcc Pd (ferromagnetic in r²SCAN+rVV10, unlike the real metal; the moments lower that metal by about 10 meV per Pd atom) and trigonal Se."], "structure": {"cell": {"a": 13.337, "b": 4.438, "c": 6.603, "beta": 106.77}, "sites": [["Cs", "4i", 0.1002, 0, 0.3025], ["Pd", "4i", 0.205, 0, 0.8916], ["Se", "4i", 0.3666, 0, 0.2168]], "relaxed_in": "r²SCAN+rVV10", "before_relaxation": {"source": "a calculated one from the Alexandria database", "space_group": "P-1", "cell": {"a": 4.527, "b": 6.909, "c": 6.979, "alpha": 105.62, "beta": 102.44, "gamma": 96.86}, "sites": [["Cs", "2i", 0.0334, 0.304, 0.1999], ["Pd", "2i", 0.2015, 0.8973, 0.4043], ["Se", "2i", 0.3628, 0.2197, 0.723]]}}, "values": {"formation_energy_eV_per_atom": -0.842, "energy_above_hull_meV_per_atom": 56, "cohesive_energy_eV_per_atom": 3.48, "band_gap_eV": 0.0, "states_at_fermi_level_per_eV_per_atom": 0.24, "unenhanced_sommerfeld_coefficient_mJ_per_K2_per_mol_of_atoms": 0.57, "density_g_per_cm3": 5.65, "volume_Å3_per_atom": 31.19, "magnetic_order": "none", "dimensions_of_bonding": 3, "is_polar": false, "nearest_neighbours_Å": {"Pd–Se": 2.44, "Cs–Pd": 3.39}, "neighbours": {"Cs": "5 Pd (1 at 3.39, 1 at 3.74 and 3 at 3.90 Å), 7 Se at 3.73 to 4.21 Å and 2 Cs at 4.12 and 4.24 Å", "Pd": "3 Se (2 at 2.44 and 1 at 2.57 Å), 2 Pd at 2.72 Å and 5 Cs (1 at 3.39, 1 at 3.74 and 3 at 3.90 Å)", "Se": "3 Pd (2 at 2.44 and 1 at 2.57 Å) and 7 Cs at 3.73 to 4.21 Å"}, "lowest_mixture_of_other_formulas": [{"formula": "Cs2PdSe2", "space_group": "Immm", "share_of_atoms": 0.833, "formation_energy_eV_per_atom": -1.077, "structure_is_by_analogy": true}, {"formula": "Pd", "share_of_atoms": 0.167}], "energy_above_that_mixture_meV_per_atom": 56}, "notes_on_the_results": {"notes": ["The crystal's relaxation began in space group P-1 with 6 atoms in the primitive cell, and ended within 0.03 Å of the higher symmetry of space group C2/m.", "Through its 3 Se, Pd shares edges with 2 Pd, and corners with 2 Pd (Pd–Se–Pd 131°). That count leaves out Cs.", "No other structure of this formula was found to lie lower.", "No lower state came from starting with parallel spins.", "Its electrons could fill whole bands, but these overlap the next by at least 1.71 eV."], "on_the_method": {"known_error": "On compounds with a large volume per atom in our tests, it missed measured formation enthalpies by 0.06 eV per atom and volumes by 1.7% on average. Its competing phases and elements may have used any of our builds. Put on one zero, their energies agreed within 0.13 meV per atom in nine of ten, but about one magnetic run in fifty ended in another state."}}, "run_times": {"relaxation_and_ground_state": ["The learned potential PET-MAD, first guess at the structure, which DFT may not use (6 atoms): 11 s on 4 vCPUs (AMD EPYC).", "r²SCAN+rVV10 single point (6 atoms, 45 k-points, spin-polarised): 21 s on 4 vCPUs (Intel Xeon).", "r²SCAN+rVV10 single point, 3 runs (6 atoms, 200 k-points, light settings): from 5 s to 12 s (both of those: spin-polarised) on 16 vCPUs, summing to 24 s.", "r²SCAN+rVV10 relaxation, 3 runs (6 atoms): from 23 s (225 k-points, 7 steps) to 67 s (539 k-points, 6 steps) on 16 vCPUs (Intel Xeon), summing to 2.0 min.", "r²SCAN+rVV10 single point with band energies (6 atoms, 288 k-points, bands at 634 k-points): 38 s on 16 vCPUs (Intel Xeon).", "Together these used 51 vCPU-minutes."]}}